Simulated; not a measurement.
{"formula": "Tl2MnBr4Cl2", "space_group": "I4/mmm", "property": "lattice thermal conductivity", "of": {"temperature_K": 300}, "method": {"name": "harmonic phonons by finite displacements in r²SCAN+U+rVV10", "program": "Our DFT code for the forces and phonopy 4.13 for the interpolation, with our own scripts for the force constants and sums", "known_error": "In our tests of r²SCAN, 11 of 136 crystals with a measured structure had an imaginary mode, and in 7 crystals whose lowest mode was at 20i to 73i cm⁻¹, VASP's lay within 9 cm⁻¹ of it."}, "notes": ["Its magnetic state has less symmetry than its space group, as has any distortion that comes with it, which can split modes, and where it makes two kinds of one named point, the softer is listed.", "The vibrations are calculated without spin–orbit coupling, which can shift them with such heavy atoms.", "The remaining notes are on the crystal's structure and ground state.", "In our tests on five chlorides and bromides, the gap in r²SCAN with a U was up to 1.5 eV too narrow.", "r²SCAN+U+rVV10 can choose the wrong magnetic order, or give one to a crystal that really has none."], "values": {"conductivity_W_per_m_K": null}, "structure": {"cell": {"a": 7.131, "c": 9.758}, "sites": [["Tl", "4d", 0, 0.5, 0.25], ["Mn", "2a", 0, 0, 0], ["Br", "8h", 0.2448, 0.2448, 0], ["Cl", "4e", 0, 0, 0.2332]], "relaxed_in": "r²SCAN+U+rVV10 (U = 1.7 eV on Mn)", "starting_structure": "a calculated one from the Alexandria database"}, "ground_state": {"method": "r²SCAN+U+rVV10", "program": "our DFT code", "energy_above_hull_meV_per_atom": 84, "magnetic_order": "antiferromagnetic"}, "notes_on_the_results": {"notes": ["No conductivity was calculated, since the Boltzmann equation needs every phonon to be real.", "There are imaginary modes at 1 of the 5 wavevectors that were calculated. The lowest calculated mode is 13i cm⁻¹ at Γ. It has 48% of its kinetic energy on Br, 32% on Tl and 19% on Cl. So the crystal would probably distort at 0 K, unless zero-point motion prevents it. Heat can make such a structure stable, which harmonic phonons can't show."]}, "run_times": {"this_property": ["Our DFT code, r²SCAN+U+rVV10 single point, 41 runs (spin-polarised): from 18 s (18 atoms, 108 k-points) to 2.5 min (36 atoms, 54 k-points) on 16 vCPUs, summing to 39 min.", "Our DFT code, PBEsol+U single point, 12 runs (18 atoms, spin-polarised): from 14 s (16 k-points, light settings) to 26 s (32 k-points) on 4 vCPUs (Intel Xeon), summing to 4.1 min.", "Our DFT code, PBEsol+U search for the lowest filling of the orbitals, 2 runs (18 atoms, spin-polarised, light settings): 13 s (4 k-points) and 28 s (8 k-points) on 4 vCPUs (Intel Xeon).", "Our DFT code, PBEsol+U relaxation, 2 runs (18 atoms, spin-polarised): 11 s (192 k-points, 2 steps) and 15 s (96 k-points, 6 steps) on 16 vCPUs (AMD EPYC).", "Our DFT code, PBEsol+U single point with band energies, 2 runs (18 atoms, 192 k-points, spin-polarised): 13 s (bands at 4 k-points) and 61 s (bands at 109 k-points) on 16 vCPUs.", "phonopy, phonon spectrum and thermal properties from given force constants (9 atoms): 2 s on 4 vCPUs (AMD EPYC).", "phonopy, phonon density of states from given force constants (9 atoms): 1 s on 4 vCPUs (AMD EPYC).", "Together these used 11 vCPU-hours."]}}